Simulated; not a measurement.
{"formula": "Ca2Al2O5", "space_group": "Fmmm", "property": "point defect", "of": {"defect": "F on O's site", "site": ["O", "8f", 0.25, 0.25, 0.25]}, "method": {"name": "HSE06 supercell at one k-point, with the atoms held where r²SCAN left them after a search in PBEsol, and corrected for its size", "program": "VASP 6.6.1, with our DFT code for the band gap and the permittivities, and pydefect 0.10.1 for the correction"}, "notes": ["Only the nearest neighbours are listed, so longer bonds may be left out.", "The remaining notes are on the crystal's structure and ground state.", "The crystal lies 28 meV per atom above another structure of this formula, a measured one (COD 9002389) in space group Ima2.", "The gap in r²SCAN is typically 20 to 30% too narrow, by our tests."], "caution": "Some of these results are doubtful; see the notes after them.", "values": {"host_band_gap_eV": 5.16, "stable_charges": [1, -1], "transition_levels": [{"charges": "+1/-1", "above_valence_band_eV": 4.93, "below_conduction_band_eV": 0.23}]}, "structure": {"cell": {"a": 7.439, "b": 7.616, "c": 14.447}, "sites": [["Ca", "16m", 0, 0.227, 0.1437], ["Al", "8d", 0.25, 0, 0.25], ["Al", "8g", 0.3232, 0, 0], ["O", "8f", 0.25, 0.25, 0.25], ["O", "8h", 0, 0.3356, 0], ["O", "8i", 0, 0, 0.2619], ["O", "16n", 0.2185, 0, 0.1082]], "relaxed_in": "r²SCAN", "starting_structure": "a calculated one from the Alexandria database"}, "ground_state": {"method": "r²SCAN", "program": "our DFT code", "energy_above_hull_meV_per_atom": 28, "magnetic_order": "none"}, "notes_on_the_results": {"notes": ["Charges from +1 to −1 were calculated, in a supercell of 90 atoms whose images lie 11.0 Å apart. There, at one mean-value k-point, away from Γ, VASP relaxed twelve defect structures with PBEsol, and then, with r²SCAN, the best at each charge that the defect held. A relaxation stops, often at its first step in the second functional, once it is predicted to gain under 4 meV more in the first or 8 meV in the second, and that gain is counted. One that runs out of steps may have up to 50 meV left. The size correction (after Kumagai and Oba) uses a static permittivity of 9.8 to 11.7 by axis. Of three sites it is on the one that is lowest at a charge of +1, by 0.00 and 0.11 eV in PBEsol. Its other charges were started only there, and on another site its levels may differ. Of the four sites that O has, only three were calculated.", "VASP then ran HSE06 on three of the defect's structures and on the perfect cell, with the atoms held. Those are the states that were stable in r²SCAN or might become so, and the hybrid hasn't tested any other charge. The valence-band top is the perfect cell's highest level, moved by r²SCAN's step from its k-point to the true top, and the gap of 5.2 eV is HSE06's by our DFT code.", "As the Fermi level rises through the gap, the defect's charge goes from +1 to −1. (+1/−1) lies 4.93 eV above the valence-band top and 0.23 eV below the conduction-band bottom. It takes more than one electron at once (negative U), and there the charge 0 lies 0.14 eV higher.", "Counting from the valence-band top, the study from r²SCAN's energies, in the same gap, has (+1/−1) at 4.93 eV.", "At a charge of +1, it has 2 Al at 2.01 to 2.05 Å and 4 Ca at 2.49 Å, where O had 2 Al at 1.90 Å and 4 Ca at 2.42 Å. At a charge of −1, it has 2 Al at 2.05 Å and 4 Ca at 2.48 Å, where O had 2 Al at 1.90 Å and 4 Ca at 2.42 Å.", "At a charge of −1 the extra electrons spread widely from each of the search's usual starting structures that settled in PBEsol, whose conduction band lies too low. So three distorted starting structures were relaxed again at a k-point where that band lies 0.37 eV higher. The lowest structure that kept those electrons localised was relaxed in r²SCAN at the usual k-point, and kept them there too.", "HSE06 often makes so wide a gap too narrow, by a few tenths of an eV or, in the widest, by over 2 eV, so levels may lie further from one edge or both than is given, and one just inside the true gap may be missed."], "on_the_method": {"known_error": "Twenty donors' levels were 0.13 eV from measured ones on average, but the eight deeper than 0.1 eV were 0.3 off and the worst 1.2."}}, "run_times": {"this_property": ["Our DFT code, r²SCAN single point (18 atoms, 45 k-points): 8 s on 4 vCPUs (AMD EPYC).", "Our DFT code, HSE06 single point (18 atoms, 32 k-points): 25 s on 16 vCPUs (AMD EPYC).", "Our DFT code, r²SCAN single point with band energies (18 atoms, 96 k-points, bands at 4 k-points): 15 s on 4 vCPUs (AMD EPYC).", "Our DFT code, r²SCAN DFPT Γ-point phonons, permittivity and Born charges with their ground state (18 atoms, 45 k-points, further k-points of its own for the field's response): 24 s on 16 vCPUs (AMD EPYC).", "pydefect, finite-size charge corrections, 14 runs: 2 to 3 s each on 4 vCPUs (AMD EPYC), summing to 31 s.", "Its runs, timed or not, include those on the perfect crystal, and the semilocal search for the defect's structures."]}}